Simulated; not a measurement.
{"formula": "Hf4InAlC2", "space_group": "P-6m2", "property": "relaxed structure and formation energy", "method": {"name": "r²SCAN", "program": "dft", "known_error": "On alloys and other crystals with few anions or none in our tests, it missed measured formation enthalpies by 0.05 eV per atom and volumes by 1.5% on average. Its competing phases and elements may have used any of our builds. Put on one zero, their energies agreed within 0.13 meV per atom in nine of ten, but about one magnetic run in fifty ended in another state."}, "notes": ["A learned potential took the relaxation's first steps, and DFT finished it. No distortion of lower symmetry was looked for, except any that an order of spins or orbitals brings, so the crystal may be unstable against one.", "The values with spin–orbit coupling rest on a further run, with no atom moved. All the others leave it out.", "The hull is built from a list of measured and predicted phases of these elements, in the same method. Most of those were relaxed by a learned potential and then loosely by DFT, which in a few left the potential's cell as it was.", "In our tests the cohesive energies of 22 transition metals missed by 0.4 eV per atom on average, and a compound carries its elements' errors in proportion.", "The states at the Fermi level are averaged over about 0.1 eV.", "A label such as Hf1 counts that element's sites, in the structure's order.", "Our list of phases has no other structure of this formula, so none was compared."], "values": {"formation_energy_eV_per_atom": -0.794, "energy_above_hull_meV_per_atom": 26, "cohesive_energy_eV_per_atom": 6.63, "band_gap_eV": 0.0, "states_at_fermi_level_per_eV_per_atom": 0.25, "unenhanced_sommerfeld_coefficient_mJ_per_K2_per_mol_of_atoms": 0.58, "density_g_per_cm3": 10.7, "volume_Å3_per_atom": 17.06, "magnetic_order": "none", "formation_energy_with_spin_orbit_eV_per_atom": -0.797, "band_gap_with_spin_orbit_eV": 0.0, "states_at_fermi_level_with_spin_orbit_per_eV_per_atom": 0.25, "dimensions_of_bonding": 3, "is_polar": false, "nearest_neighbours_Å": {"Hf–C": 2.25, "Hf–Al": 3.0, "Hf–In": 3.13}, "neighbours": {"Hf1": "3 C at 2.28 Å, 3 Al at 3.00 Å and 9 Hf (3 at 3.11 and 6 at 3.29 Å)", "Hf2": "3 C at 2.25 Å, 9 Hf (3 at 3.11 and 6 at 3.29 Å) and 3 In at 3.13 Å", "In": "6 Hf at 3.13 Å and 6 In at 3.29 Å [anticuboctahedron]", "Al": "6 Hf at 3.00 Å and 6 Al at 3.29 Å [anticuboctahedron]", "C": "6 Hf (3 at 2.25 and 3 at 2.28 Å) [CHf₆ octahedron, angles 87 to 94°]"}, "lowest_mixture_of_other_formulas": [{"formula": "Hf3InC2", "space_group": "P6_3/mmc", "share_of_atoms": 0.75, "formation_energy_eV_per_atom": -0.935, "structure_is_from": "Alexandria"}, {"formula": "Hf6Al7", "space_group": "R-3m", "share_of_atoms": 0.163, "formation_energy_eV_per_atom": -0.489, "structure_is_from": "Alexandria"}, {"formula": "Hf4Al3", "space_group": "P6/mmm", "share_of_atoms": 0.087, "formation_energy_eV_per_atom": -0.446, "structure_is_from": "the Materials Project"}], "energy_above_that_mixture_meV_per_atom": 26}, "structure": {"cell": {"a": 3.289, "c": 14.567}, "sites": [["Hf", "2g", 0, 0, 0.3401], ["Hf", "2h", "1/3", "2/3", 0.1708], ["In", "1a", 0, 0, 0], ["Al", "1d", "1/3", "2/3", 0.5], ["C", "2i", "2/3", "1/3", 0.2541]], "relaxed_in": "r²SCAN", "before_relaxation": {"source": "a calculated one from the Open Quantum Materials Database", "space_group": "P-6m2", "cell": {"a": 3.3, "c": 14.615}, "sites": [["Hf", "2g", 0, 0, 0.3404], ["Hf", "2h", "1/3", "2/3", 0.1716], ["In", "1a", 0, 0, 0], ["Al", "1d", "1/3", "2/3", 0.5], ["C", "2i", "2/3", "1/3", 0.2547]]}}, "notes_on_the_results": {"notes": ["Through its 3 C, each Hf shares edges with 3 Hf, and corners with 9 Hf (Hf–C–Hf 93 to 179°). That count leaves out In and Al.", "The formation energy is relative to hcp Hf, tetragonal In, fcc Al and graphite.", "No lower state came from starting with parallel spins."]}, "run_times": {"relaxation_and_ground_state": ["The learned potential PET-MAD, first guess at the structure, which DFT may not use (8 atoms): 11 s on 4 vCPUs (AMD EPYC).", "r²SCAN single point, 5 runs (8 atoms): from 14 s (363 k-points, light settings) to 23 s (900 k-points) on 4 vCPUs (AMD EPYC), summing to 91 s.", "r²SCAN relaxation (8 atoms, 363 k-points, 5 steps): 29 s on 4 vCPUs (AMD EPYC).", "r²SCAN single point with band energies (8 atoms, 432 k-points, bands at 150 k-points): 36 s on 4 vCPUs (AMD EPYC).", "r²SCAN single point with density of states (8 atoms, 162 k-points, 1,296-point k-mesh for the density of states): 25 s on 4 vCPUs (AMD EPYC).", "r²SCAN+SOC single point with density of states (8 atoms, 162 k-points, 1,296-point k-mesh for the density of states): 19 s on 16 vCPUs (AMD EPYC).", "Together these used 18 vCPU-minutes."]}}